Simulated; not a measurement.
{"series": "Fluorite oxides with 2 Y on cation sites and 1 anion vacancy, in a cell of 32 formula units, as a (111) film at -2% strain", "what_changes": "the host", "about": "These values are gathered from the members' own records, and the series may have further members that aren't given here. A pair of members is compared in the methods that have both. The methods disagree on it if two put it in opposite orders, each by more than any stated margin, and it's otherwise too close to tell if one is within that margin. Signs are counted likewise. A percentage is null where the mean size is within the margin. Agreement between methods doesn't show that they're right.", "quantities": [{"quantity": "the tetragonal (P4₂/nmc) phase's energy over that of the polar phase in the film's named orientation, in meV per formula unit"}, {"quantity": "the best-oriented polar phase's energy over that of the polar phase in the film's named orientation, in meV per formula unit"}, {"quantity": "the polar phase's gap, in eV", "methods_and_checks": ["DFT, from structures that the learned potential PET-MAD proposed. Each semilocal functional has its own relaxations, and any other method is a single point on those of r²SCAN+rVV10. A film is a bulk cell, strained from its own composition's stress-free polar phase. The gap counts a defect's level. The nearest checks against measurements follow. The HSE06 gap, against a film of Hf0.5Zr0.5O2: 6% too high on 1 value (mark 10%). This met our marks."], "members": [{"member": "Hf0.5Zr0.5O2", "r²SCAN+rVV10": 3.77, "r²SCAN": 3.85, "PBEsol": 3.36, "LDA": 3.32, "HSE06": 4.88}, {"member": "HfO2", "r²SCAN+rVV10": 3.77, "r²SCAN": 3.86, "PBEsol": 3.36, "LDA": 3.31, "HSE06": 4.88}, {"member": "ZrO2", "r²SCAN+rVV10": 3.7, "r²SCAN": 3.77, "PBEsol": 3.3, "LDA": 3.27, "HSE06": 4.8}], "agreement": {"margin": 0.03, "all methods": {"on_each_member's_sign": {"agree": 3, "disagree": 0}, "on_each_pair's_order": {"agree": 2, "disagree": 0, "too_close_to_tell": 1}}, "r²SCAN against r²SCAN+rVV10": {"on_each_member's_sign": {"agree": 3, "disagree": 0}, "on_each_pair's_order": {"agree": 2, "disagree": 0, "too_close_to_tell": 1}, "mean_difference": 0.08, "mean_absolute_difference_as_percent_of_the_mean_size": 2.1, "mean_absolute_difference_in_changes_between_members_as_percent_of_their_mean_size": 28.6}, "PBEsol against r²SCAN+rVV10": {"on_each_member's_sign": {"agree": 3, "disagree": 0}, "on_each_pair's_order": {"agree": 2, "disagree": 0, "too_close_to_tell": 1}, "mean_difference": -0.407, "mean_absolute_difference_as_percent_of_the_mean_size": 10.9, "mean_absolute_difference_in_changes_between_members_as_percent_of_their_mean_size": 14.3}, "LDA against r²SCAN+rVV10": {"on_each_member's_sign": {"agree": 3, "disagree": 0}, "on_each_pair's_order": {"agree": 2, "disagree": 0, "too_close_to_tell": 1}, "mean_difference": -0.447, "mean_absolute_difference_as_percent_of_the_mean_size": 11.9, "mean_absolute_difference_in_changes_between_members_as_percent_of_their_mean_size": 42.9}, "HSE06 against r²SCAN+rVV10": {"on_each_member's_sign": {"agree": 3, "disagree": 0}, "on_each_pair's_order": {"agree": 2, "disagree": 0, "too_close_to_tell": 1}, "mean_difference": 1.11, "mean_absolute_difference_as_percent_of_the_mean_size": 29.5, "mean_absolute_difference_in_changes_between_members_as_percent_of_their_mean_size": 14.3}}}, {"quantity": "the barrier to uniform reversal by the tetragonal structure, in meV per formula unit"}, {"quantity": "the barrier to uniform reversal across the cation planes, in meV per formula unit"}, {"quantity": "the barrier on the lowest free path found, in meV per formula unit"}, {"quantity": "the polarisation that reverses by the tetragonal structure, in μC/cm²", "methods_and_checks": ["DFT, from structures that the learned potential PET-MAD proposed. Each semilocal functional has its own relaxations, and any other method is a single point on those of r²SCAN+rVV10. A film is a bulk cell, strained from its own composition's stress-free polar phase. The nearest checks against measurements follow, for r²SCAN+rVV10. The polarisation by the tetragonal route, against spontaneous ones inferred from Y-doped HfO2 films: 12% off on 3 values (mark 20%). This met our marks. That polarisation, against √3 times the remanent one of (111) HfO2 films with Ce, Y or Zr: 2.1 times as large on 5 values (mark 20%); the changes are 46% off; 2 of 2 go the right way. This missed our marks. A remanent value counts only the part of a film that is polar and switches."], "members": [{"member": "Hf0.5Zr0.5O2", "r²SCAN+rVV10": 51.8, "r²SCAN": 50.2, "PBEsol": 52.2, "LDA": 53.7}, {"member": "HfO2", "r²SCAN+rVV10": 52.2, "r²SCAN": 50.6, "PBEsol": 52.5, "LDA": 54.5}, {"member": "ZrO2", "r²SCAN+rVV10": 50.4, "r²SCAN": 48.8, "PBEsol": 50.9, "LDA": 51.6}], "agreement": {"margin": 0.3, "all methods": {"on_each_member's_sign": {"agree": 3, "disagree": 0}, "on_each_pair's_order": {"agree": 2, "disagree": 0, "too_close_to_tell": 1}}, "r²SCAN against r²SCAN+rVV10": {"on_each_member's_sign": {"agree": 3, "disagree": 0}, "on_each_pair's_order": {"agree": 3, "disagree": 0}, "mean_absolute_difference_as_percent_of_the_mean_size": 3.1, "mean_absolute_difference_in_changes_between_members_as_percent_of_their_mean_size": 0.0}, "PBEsol against r²SCAN+rVV10": {"on_each_member's_sign": {"agree": 3, "disagree": 0}, "on_each_pair's_order": {"agree": 2, "disagree": 0, "too_close_to_tell": 1}, "mean_difference": 0.4, "mean_absolute_difference_as_percent_of_the_mean_size": 0.8, "mean_absolute_difference_in_changes_between_members_as_percent_of_their_mean_size": 11.1}, "LDA against r²SCAN+rVV10": {"on_each_member's_sign": {"agree": 3, "disagree": 0}, "on_each_pair's_order": {"agree": 3, "disagree": 0}, "mean_difference": 1.8, "mean_absolute_difference_as_percent_of_the_mean_size": 3.5, "mean_absolute_difference_in_changes_between_members_as_percent_of_their_mean_size": 61.1}}}, {"quantity": "the polarisation that reverses across the cation planes, in μC/cm²", "methods_and_checks": ["DFT, from structures that the learned potential PET-MAD proposed. Each semilocal functional has its own relaxations, and any other method is a single point on those of r²SCAN+rVV10. A film is a bulk cell, strained from its own composition's stress-free polar phase. The nearest checks against measurements follow, for r²SCAN+rVV10. The polarisation by the tetragonal route, against spontaneous ones inferred from Y-doped HfO2 films: 12% off on 3 values (mark 20%). This met our marks. That polarisation, against √3 times the remanent one of (111) HfO2 films with Ce, Y or Zr: 2.1 times as large on 5 values (mark 20%); the changes are 46% off; 2 of 2 go the right way. This missed our marks. A remanent value counts only the part of a film that is polar and switches."], "members": [{"member": "Hf0.5Zr0.5O2", "r²SCAN+rVV10": 65.3, "r²SCAN": 66.6, "PBEsol": 65.5, "LDA": 65.5}, {"member": "HfO2", "r²SCAN+rVV10": 66.2, "r²SCAN": 67.4, "PBEsol": 66.2, "LDA": 66.1}, {"member": "ZrO2", "r²SCAN+rVV10": 65.7, "r²SCAN": 67.0, "PBEsol": 65.9, "LDA": 66.6}], "agreement": {"margin": 0.3, "all methods": {"on_each_member's_sign": {"agree": 3, "disagree": 0}, "on_each_pair's_order": {"agree": 2, "disagree": 1}}, "r²SCAN against r²SCAN+rVV10": {"on_each_member's_sign": {"agree": 3, "disagree": 0}, "on_each_pair's_order": {"agree": 3, "disagree": 0}, "mean_difference": 1.27, "mean_absolute_difference_as_percent_of_the_mean_size": 1.9, "mean_absolute_difference_in_changes_between_members_as_percent_of_their_mean_size": 11.1}, "PBEsol against r²SCAN+rVV10": {"on_each_member's_sign": {"agree": 3, "disagree": 0}, "on_each_pair's_order": {"agree": 2, "disagree": 0, "too_close_to_tell": 1}, "mean_difference": 0.133, "mean_absolute_difference_as_percent_of_the_mean_size": 0.2, "mean_absolute_difference_in_changes_between_members_as_percent_of_their_mean_size": 22.2}, "LDA against r²SCAN+rVV10": {"on_each_member's_sign": {"agree": 3, "disagree": 0}, "on_each_pair's_order": {"agree": 2, "disagree": 1}, "mean_difference": 0.333, "mean_absolute_difference_in_changes_between_members_as_percent_of_their_mean_size": 111.1}}}]}